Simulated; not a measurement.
{"formula": "ScMnCu4Al2", "space_group": "P4/mmm", "property": "relaxed structure and formation energy", "method": {"name": "r²SCAN", "program": "dft", "known_error": "On magnetic metals in our tests, it missed measured formation enthalpies by 0.08 eV per atom and volumes by 2% on average. Its competing phases and elements may have used any of our builds. Put on one zero, their energies agreed within 0.13 meV per atom in nine of ten, but about one magnetic run in fifty ended in another state."}, "notes": ["A learned potential took the relaxation's first steps, and DFT finished it. No distortion of lower symmetry was looked for, except any that an order of spins or orbitals brings, so the crystal may be unstable against one.", "The hull is built from a list of measured and predicted phases of these elements, in the same method. Most of those were relaxed by a learned potential and then loosely by DFT, which in a few left the potential's cell as it was.", "In our tests the cohesive energies of 22 transition metals missed by 0.4 eV per atom on average, and a compound carries its elements' errors in proportion.", "The states at the Fermi level are averaged over about 0.1 eV.", "A label such as Al1 counts that element's sites, in the structure's order.", "Our list of phases has no other structure of this formula, so none was compared.", "r²SCAN can give a metal moments that are too large, or that the real one lacks, and can choose the wrong order."], "values": {"formation_energy_eV_per_atom": -0.296, "energy_above_hull_meV_per_atom": 41, "cohesive_energy_eV_per_atom": 4.05, "band_gap_eV": 0.0, "states_at_fermi_level_per_eV_per_atom": 0.31, "unenhanced_sommerfeld_coefficient_mJ_per_K2_per_mol_of_atoms": 0.74, "density_g_per_cm3": 6.12, "volume_Å3_per_atom": 13.83, "magnetic_order": "ferromagnetic", "kind_of_order_is_decided_in_this_method": true, "net_moment_μB_per_formula_unit": 3.69, "dimensions_of_bonding": 3, "is_polar": false, "nearest_neighbours_Å": {"Cu–Al": 2.57, "Mn–Cu": 2.57, "Sc–Cu": 2.67}, "neighbours": {"Sc": "8 Cu at 2.67 Å and 6 Al (2 at 3.02 and 4 at 3.03 Å)", "Mn": "8 Cu at 2.57 Å and 6 Al (2 at 3.02 and 4 at 3.03 Å)", "Cu": "2 Mn at 2.57 Å, 4 Al (2 at 2.57 and 2 at 2.67 Å), 2 Sc at 2.67 Å and 5 Cu (1 at 2.86 and 4 at 3.03 Å)", "Al1": "8 Cu at 2.57 Å, 2 Sc at 3.02 Å and 4 Mn at 3.03 Å", "Al2": "8 Cu at 2.67 Å, 2 Mn at 3.02 Å and 4 Sc at 3.03 Å"}, "lowest_mixture_of_other_formulas": [{"formula": "Sc6Cu16Al7", "space_group": "Fm-3m", "share_of_atoms": 0.488, "formation_energy_eV_per_atom": -0.403, "structure_is_by_analogy": true}, {"formula": "Mn2Cu3Al", "space_group": "R-3m", "share_of_atoms": 0.317, "formation_energy_eV_per_atom": -0.197, "structure_is_from": "the Materials Project"}, {"formula": "Sc2Cu6Al5", "space_group": "Pm-3", "share_of_atoms": 0.156, "formation_energy_eV_per_atom": -0.411, "structure_is_by_analogy": true}, {"formula": "MnAl", "space_group": "P4/mmm", "share_of_atoms": 0.038, "formation_energy_eV_per_atom": -0.324, "structure_is_from": "the Materials Project"}], "energy_above_that_mixture_meV_per_atom": 41}, "structure": {"cell": {"a": 4.28, "c": 6.038}, "sites": [["Sc", "1a", 0, 0, 0], ["Mn", "1d", 0.5, 0.5, 0.5], ["Cu", "4i", 0, 0.5, 0.2635], ["Al", "1b", 0, 0, 0.5], ["Al", "1c", 0.5, 0.5, 0]], "relaxed_in": "r²SCAN", "before_relaxation": {"source": "a calculated one from the Open Quantum Materials Database", "space_group": "P4/mmm", "cell": {"a": 4.267, "c": 6.079}, "sites": [["Sc", "1a", 0, 0, 0], ["Mn", "1d", 0.5, 0.5, 0.5], ["Cu", "4i", 0, 0.5, 0.264], ["Al", "1b", 0, 0, 0.5], ["Al", "1c", 0.5, 0.5, 0]]}}, "notes_on_the_results": {"notes": ["The formation energy is relative to hcp Sc (ferromagnetic in r²SCAN, unlike the real metal; the moments lower that metal by about 40 meV per Sc atom), antiferromagnetic δ-Mn (lower in r²SCAN than its usual form), fcc Cu and fcc Al."]}, "run_times": {"relaxation_and_ground_state": ["The learned potential PET-OMat, first guess at the structure, which DFT may not use (8 atoms): 9 s on 4 vCPUs (AMD EPYC).", "r²SCAN single point, 9 runs (spin-polarised): from 8 s (8 atoms, 96 k-points) to 29 s (16 atoms, 128 k-points, light settings) on 4 vCPUs (AMD EPYC), summing to 2.7 min.", "r²SCAN single point, 3 runs (spin-polarised): from 14 s (32 atoms, 64 k-points, light settings) to 50 s (32 atoms, 196 k-points) on 16 vCPUs (AMD EPYC), summing to 83 s.", "r²SCAN relaxation, 2 runs (spin-polarised): 9 s (8 atoms, 360 k-points, 4 steps) and 17 s (16 atoms, 243 k-points, 5 steps) on 16 vCPUs (AMD EPYC).", "r²SCAN single point with band energies (8 atoms, 784 k-points, bands at 193 k-points, spin-polarised): 13 s on 16 vCPUs (AMD EPYC).", "Together these used 44 vCPU-minutes."]}}